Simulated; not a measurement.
{"formula": "ZrNi4In", "space_group": "F-43m", "property": "Bader charges", "method": {"name": "r²SCAN, with Bader's analysis of the density", "program": "our DFT code", "known_error": "In our tests on over 100 crystals, our DFT code's and VASP's mean charges of an element differed by 0.01 e in the median, and by about 0.3 e at most, in perchlorates, where our DFT code's match a calculation with all the electrons."}, "notes": ["A Bader charge is not an oxidation state: in a salt it's usually smaller, and in an alloy it also counts how the atoms share the space.", "Our own script averages the atoms' charges, and gives any maximum of the density on a bond between two like atoms of a non-metal or metalloid to those atoms.", "Electrons between the atoms, as in an electride, count as an atom's unless the density has a maximum there."], "caution": "The crystal's structure or ground state is in some doubt; see the notes after the results.", "values": {"mean_charges_e": {"Zr": 1.59, "Ni": -0.46, "In": 0.26}, "mean_basin_volumes_Å3": {"Zr": 13.2, "Ni": 12.8, "In": 16.5}}, "structure": {"cell": {"a": 6.862}, "sites": [["Zr", "4a", 0, 0, 0], ["Ni", "16e", 0.6248, 0.6248, 0.6248], ["In", "4c", 0.25, 0.25, 0.25]], "relaxed_in": "r²SCAN", "starting_structure": "a calculated one from the Materials Project"}, "ground_state": {"method": "r²SCAN", "program": "our DFT code", "energy_above_hull_meV_per_atom": 0, "magnetic_order": "ferromagnetic", "kind_of_order_is_decided_in_this_method": false}, "notes_on_the_results": {"notes": ["The remaining notes are on the crystal's structure and ground state.", "The magnetic order is undecided, since the lowest states are too close to rank with confidence. DFT often gives a metal weak moments that the real one lacks, so this one's may not be real."]}, "run_times": {"this_property": ["Our DFT code, r²SCAN single point with Bader charges (6 atoms, 10×10×10 k-mesh, spin-polarised): 62 s on 4 vCPUs (AMD EPYC)."]}}